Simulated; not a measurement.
{"formula": "Mg2CoH5", "space_group": "P4/nmm", "property": "refractive index and optical absorption", "method": {"name": "r²SCAN by independent particles, moved to HSE06's gap, without excitons, local fields, phonons or spin–orbit coupling", "program": "dft"}, "notes": ["The onsets share the error of HSE06's gap. In our tests on eight compounds of Cr, Fe, Co or Ni without moments, HSE06's gap was always wider than the measured one, by 0.5 to 2.3 eV, about as much as it lay above plain r²SCAN's.", "Coordinates of k are in the reciprocal axes of the conventional cell."], "caution": "Some of these results are doubtful; see the notes after them.", "structure": {"origin_choice": 2, "cell": {"a": 4.415, "c": 6.542}, "sites": [["Mg", "2a", 0.75, 0.25, 0], ["Mg", "2b", 0.75, 0.25, 0.5], ["Co", "2c", 0.25, 0.25, 0.2422], ["H", "2c", 0.25, 0.25, 0.0062], ["H", "8j", 0.0092, 0.0092, 0.2704]], "relaxed_in": "r²SCAN", "starting_structure": "a calculated one from the Materials Project"}, "values": {"refractive_index_at_long_wavelengths": 2.48, "electronic_permittivity": 6.16, "refractive_index_at_589_nm": 2.76, "refractive_index_at_589_nm_by_polarisation": {"across c": 2.56, "along c": 3.13}, "birefringence_at_long_wavelengths": 0.326, "birefringence_at_589_nm": 0.572, "abbe_number": null, "onset_of_direct_absorption_at_1_per_μm_eV": 2.58, "onset_above_band_gap_eV": 1.27, "onset_of_direct_absorption_at_10_per_μm_eV": 2.67, "direct_absorption_at_589_nm_per_μm": 0, "efficiency_of_an_ideal_solar_cell_0.5_μm_thick_by_direct_absorption_percent": 4.6}, "ground_state": {"method": "r²SCAN", "program": "dft", "energy_above_hull_meV_per_atom": 0, "magnetic_order": "none"}, "notes_on_the_results": {"notes": ["The shift to HSE06's gap, of 1.02 eV, is probably set by d or f levels. It would then be false for the other transitions, and this spectrum far from the real one.", "Every transition is moved up by 1.02 eV, which makes the least direct gap 2.58 eV, as in HSE06. The band gap in HSE06 is 1.32 eV, and without phonons nothing is absorbed between the two.", "The transition across r²SCAN's least direct gap, at a point near k = (0.37, 0.37, 0), is weak: its Kane energy 2|p|²/m is 0.61 eV, as a mean over polarisations (0.00 across c and 1.8 along c). The first transition at that point whose mean Kane energy is 1 eV or more lies 2.05 eV higher. But absorption is strong just above that gap, so the transition across the least direct gap doesn't describe the edge.", "Some polarisation reaches 1 per μm at 2.58 eV, and at 2.74 eV all of them do, a spread of 0.15 eV. By axis, it is first reached at 2.74 eV across c and 2.58 eV along c.", "Up to 10 eV, the mean ε₂, smoothed, has peaks of 8.4 at 3.4 eV, 5.5 at 4.8 eV, 7.3 at 6.7 eV and 7.0 at 9.1 eV.", "The mean index rises by 0.4915 from 656 to 486 nm, for an Abbe number of 3.6, which doesn't count, since the crystal absorbs at or near those wavelengths.", "Sunlight (AM1.5G) offers 35.5 mA/cm² above the band gap of 1.32 eV, of which a film 500 nm thick on a mirror, with no reflection at its front, absorbs 5.2 by direct transitions. With only the radiative loss of a perfect absorber with that gap, a film's efficiency would be 4.6%. With so indirect a gap a real film also absorbs with a phonon's help, as silicon does, and could be far more efficient.", "If this gap lies between the filled and the empty d levels of Co, HSE06 may overstate it, since in pyrite it sets such levels over 1 eV farther apart than GW does (Zhang and Jiang, 2021, Front. Chem. 9, 747972). The onsets would then be too high, and the index too low.", "The remaining notes are on the crystal's structure and ground state.", "In r²SCAN, a gap as narrow as this crystal's is often half the real one, or less."], "on_the_method": {"known_error": "In our test on pyrite, in which so large a shift was set by d levels, this method put the edge of absorption over 1 eV too high."}}, "run_times": {"this_property": ["HSE06 single point with band energies (16 atoms, 108 k-points, bands at 2 k-points): 16 s on 16 vCPUs (AMD EPYC).", "r²SCAN single point with independent-particle optics, 2 runs (16 atoms, 256 k-points): 10 s (1 k-point for the optics, 31 empty bands) and 78 s (45 empty bands) on 4 vCPUs (AMD EPYC).", "Together these used 10 vCPU-minutes."]}}